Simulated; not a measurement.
{"formula": "K2MnSe2", "space_group": "Ibam", "property": "lattice thermal conductivity", "of": {"temperature_K": 600}, "method": {"name": "the phonons' Boltzmann equation with three-phonon, four-phonon and isotope scattering but none by spins, and wave-like tunnelling between branches, on forces from r²SCAN+rVV10", "program": "The DFT code, phono3py 4.13 and FourPhonon 1.3, with our own scripts for the force constants", "known_error": "In our tests near 300 K, some in PBEsol, crystals that were too anharmonic for this method or had imaginary modes came out at 0.3 to 4 times the measured value."}, "notes": ["The forces are those of the antiferromagnetic state that was calculated, at 0 K. Heat that the spins carry is left out, and so is their scattering of phonons. That scattering would lower the lattice's part, above all where the spins are disordered. In our test at 300 K, MnF₂, MnO and MnTe, and NiO and Fe₂O₃ with a U, came out at 0.7 to 1.4 times their measured conductivities, but Cr₂O₃ at 3.4 times.", "Wavevectors q are in the reciprocal axes of the conventional cell. After ≡ comes the shortest equivalent one.", "The remaining notes are on the crystal's structure and ground state.", "Without a U, the gap in r²SCAN+rVV10 of a compound with moments on an open d shell can be several times too narrow.", "r²SCAN+rVV10 can choose the wrong magnetic order, or give one to a crystal that really has none."], "caution": "Some of these results are doubtful; see the notes after them.", "structure": {"cell": {"a": 7.065, "b": 13.13, "c": 6.327}, "sites": [["K", "8j", 0.1634, 0.3543, 0], ["Mn", "4a", 0, 0, 0.25], ["Se", "8j", 0.1981, 0.1061, 0]], "relaxed_in": "r²SCAN+rVV10", "starting_structure": "a measured one from the Crystallography Open Database"}, "values": {"conductivity_W_per_m_K": null}, "ground_state": {"method": "r²SCAN+rVV10", "program": "dft", "energy_above_hull_meV_per_atom": 0, "magnetic_order": "antiferromagnetic"}, "notes_on_the_results": {"notes": ["The conductivity isn't settled, since in displacements as large as thermal motion's at 600 K the cubic forces are 35.7% of the harmonic ones, and we trust force constants of the lattice at rest only up to 30%. Its phonons' widths are on average 7.1% of their frequencies. The fitted force constants give no imaginary phonon.", "The solution itself came to 0.71 W/(m K), as a mean over directions. That and the figures below may be far off, and count as no values. In our tests, crystals that were too anharmonic mostly came out at 0.4 to 0.9 times their measured conductivities, but CuI at 4 times. The force constants were fitted to the forces in 128 randomly displaced supercells, with Born charges found by perturbation theory with PBEsol+U, on the crystal as relaxed in that, with a U of 3.9 eV on Mn.", "By direction, the solution came to 0.65 W/(m K) along a, 0.46 along b and 1.01 along c.", "The heat capacity is 1.40 MJ/(m³ K). In displacements as large as classical thermal motion's, the cubic forces are 36% of the harmonic ones. The strongest bonds set that figure, which says little of a loosely held atom. Over all the modes, most of which carry little heat, the phonons' widths are on average 7.1% of their frequencies, and would be 4.7% without four-phonon scattering. Four-phonon collisions make 20% of the scattering of those that carry the heat.", "Half of the heat is carried by phonons below 32 cm⁻¹, and nine tenths below 93, in a spectrum that reaches 243. Half is carried by free paths of over 7.9 nm, in modes that hold 1.1% of the heat capacity. Half is carried by phonons that are faster than 1.7 km/s, and half by those that live longer than 3.8 ps. These medians follow whichever modes still carry the heat, so more scattering can raise them. Those figures are of the mean over directions. In the worst one, half of the heat is carried by modes that hold 0.27% of the heat capacity, and the carriers' velocities have a median component that way of 1.3 km/s, and their lifetimes a median of 5.2 ps. In the best, those are 0.90%, 1.5 km/s and 3.0 ps.", "By frequency, in steps of 20 cm⁻¹ from zero, the shares of the heat are 27, 35, 19, 7, 4, 3 and 2%, with 4% above 140. By branch, counted from the lowest at each wavevector, the first 6 carry 25, 27, 26, 4, 3 and 2%, and the other 24 together 13%.", "These are the 8 modes with the largest shares of the heat on this mesh of 990 wavevectors, each with its number of equivalent wavevectors, its frequency, speed and lifetime, and their joint share: branch 3 at q = (1/9, 1/5, 1/11), ×8, 29 cm⁻¹, 3.2 km/s, 7.9 ps, 2.4%; branch 2 at q = (1/9, 0, 0), ×2, 11 cm⁻¹, 2.0 km/s, 48 ps, 2.0%; branch 3 at q = (1/9, 0, 1/11), ×4, 26 cm⁻¹, 3.6 km/s, 9.3 ps, 2.0%; branch 2 at q = (1/9, 1/5, 0), ×4, 13 cm⁻¹, 1.8 km/s, 33 ps, 1.9%; branch 3 at q = (0, 1/5, 1/11), ×4, 23 cm⁻¹, 3.2 km/s, 11 ps, 1.9%; branch 2 at q = (0, 0, 1/11), ×2, 10 cm⁻¹, 2.0 km/s, 49 ps, 1.8%; branch 1 at q = (0, 1/5, 0), ×2, 7 cm⁻¹, 1.4 km/s, 98 ps, 1.8%; branch 1 at q = (0, 1/5, 1/11), ×4, 12 cm⁻¹, 1.8 km/s, 32 ps, 1.7%. The modes nearest Γ also stand for the longer waves that the mesh misses, so their shares, and those of the lowest frequencies, depend on the mesh. The four-phonon rates are sampled at random, so the lifetime and share of a mode that is scattered mostly that way can be far off.", "It would be 22% higher without four-phonon scattering, the same with one isotope of each element, and the same by relaxation times, which treat every collision as resisting the flow. Tunnelling between modes gives 23% of it, or 0.16 W/(m K), which is left out of the shares of the heat above. Our own correction for the longest sound waves, which phono3py's mesh samples poorly, gives 9% of the conductivity. In grains of 100 nm, whose walls scatter every phonon, it is 0.62 W/(m K), or 87% as much. That includes 0.16 W/(m K) of tunnelling, which was calculated again with the walls' scattering added to the modes' widths. Of the heat in those grains, tunnelling aside, half is carried below 38 cm⁻¹ and nine tenths below 104, and the lowest three branches carry 74%. With tunnelling, the conductivity within such a grain is 0.56 W/(m K) along a, 0.40 along b and 0.90 along c. Tunnelling isn't calculated again for the mean values without four-phonon scattering and with one isotope of each element, but is held at 0.16 W/(m K).", "By the fitted force constants, the lowest optical mode at Γ is 61 cm⁻¹, with 95% of its kinetic energy on Se; and the lowest mode of the waves that double the cell, at the zone-boundary point q = (0, 0, 1) ≡ (0, 1, 0), is 23 cm⁻¹, moving the atoms mostly along c, with 57% of its kinetic energy on Se, 23% on K and 20% on Mn. Under 40 cm⁻¹ the fit can be off by tens of cm⁻¹, and can hide a weak instability. A mode can be low because its atoms are heavy, so these shares needn't show which atom is held most loosely.", "At 600 K its phonons are strongly damped. Heat then also shifts their frequencies, which is left out, and can change the value by a third or more.", "A separate calculation of its harmonic spectrum, by frozen waves, found no imaginary mode at its own wavevectors."]}, "run_times": {"this_property": ["Drawing of randomly displaced supercells: 2 s on 4 vCPUs (AMD EPYC).", "r²SCAN+rVV10 single point, 132 runs (spin-polarised): from 9 s (30 atoms, 2×2×2 k-mesh) to 48 s (50 atoms, 12 k-points) on 16 vCPUs (AMD EPYC), summing to 51 min.", "PBEsol+U single point, 2 runs (10 atoms, spin-polarised): 16 s (32 k-points) and 28 s (128 k-points) on 4 vCPUs (AMD EPYC).", "PBEsol+U relaxation (10 atoms, 32 k-points, spin-polarised, 5 steps): 21 s on 4 vCPUs (AMD EPYC).", "PBEsol+U single point with band energies (10 atoms, 128 k-points, bands at 60 k-points, spin-polarised): 16 s on 16 vCPUs (AMD EPYC).", "PBEsol+U single point with band energies (10 atoms, 128 k-points, bands at 11 k-points, spin-polarised): 25 s on 4 vCPUs (AMD EPYC).", "PBEsol+U DFPT permittivity and Born charges with their ground state (10 atoms, 48 k-points, further k-points of its own for the field's response, spin-polarised): 34 s on 16 vCPUs (AMD EPYC).", "phono3py and FourPhonon, phonon Boltzmann transport with three-phonon scattering and randomly sampled four-phonon processes, after a fit of force constants to given forces (10 atoms, 990 three-phonon q-points): 3.6 min on 16 vCPUs (Intel Xeon).", "Together these used 15 vCPU-hours."]}}